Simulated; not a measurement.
{"formula": "SrCaO2", "space_group": "R-3m", "property": "refractive index and optical absorption", "method": {"name": "r²SCAN by independent particles, moved to HSE06's gap, without excitons, local fields, phonons or spin–orbit coupling", "program": "dft", "known_error": "In our tests on 54 crystals with direct gaps over 1.2 eV, it missed the refractive index measured below the gap by 3% on average, while Abbe numbers were about a quarter too high, and absorption near the edge was often only half the measured."}, "notes": ["The onsets rest on HSE06's gap, which is too narrow in such oxides, and leave out excitons, which lower a real edge and so take back some of that error: little of it in MgO, and more than all of it in cubic Li₂O.", "Coordinates of k are in the reciprocal axes of the conventional cell.", "The remaining notes are on the crystal's structure and ground state.", "The gap in r²SCAN is typically 20 to 30% too narrow, by our tests."], "caution": "The crystal's structure or ground state is in some doubt; see the notes after the results.", "structure": {"cell": {"a": 3.517, "c": 17.289}, "sites": [["Sr", "3a", 0, 0, 0], ["Ca", "3b", 0, 0, 0.5], ["O", "6c", 0, 0, 0.2451]], "relaxed_in": "r²SCAN", "starting_structure": "a calculated one from the Alexandria database"}, "values": {"refractive_index_at_long_wavelengths": 1.83, "electronic_permittivity": 3.33, "refractive_index_at_589_nm": 1.86, "birefringence_at_long_wavelengths": 0.0, "birefringence_at_589_nm": 0.001, "abbe_number": 39, "onset_of_direct_absorption_at_1_per_μm_eV": 5.19, "onset_above_band_gap_eV": 0.26, "onset_of_direct_absorption_at_10_per_μm_eV": 5.41, "direct_absorption_at_589_nm_per_μm": 0, "efficiency_of_an_ideal_solar_cell_0.5_μm_thick_by_direct_absorption_percent": 0.0}, "ground_state": {"method": "r²SCAN", "program": "dft", "energy_above_hull_meV_per_atom": 28, "magnetic_order": "none"}, "notes_on_the_results": {"notes": ["Every transition is moved up by 1.07 eV, which makes the least direct gap 5.19 eV, as in HSE06. The band gap in HSE06 is 4.94 eV, and without phonons nothing is absorbed between the two.", "The transition across r²SCAN's least direct gap, at the zone-boundary point k = (0, 0.5, 1), is allowed: its Kane energy 2|p|²/m is 1.3 eV, as a mean over polarisations (0.62 across c and 2.6 along c). Another strong transition lies only 0.03 eV higher, and isn't counted.", "The polarisations' onsets lie close together: their spread, from where one reaches 1 per μm to where all do, is 0.01 eV.", "Up to 12 eV, the mean ε₂, smoothed, has peaks of 4.5 at 10.0 eV and 6.2 at 11.0 eV.", "The remaining notes are on the crystal's structure and ground state.", "Learned potentials relaxed some other structures of this formula and put them higher, and DFT didn't calculate them, so one may still be lower."]}, "run_times": {"this_property": ["HSE06 single point (4 atoms, 108 k-points): 5 s on 16 vCPUs (AMD EPYC).", "r²SCAN single point with independent-particle optics, 2 runs (4 atoms, 256 k-points): 2 s (1 k-point for the optics, 19 empty bands) and 18 s (24 empty bands) on 4 vCPUs (AMD EPYC).", "Together these used 2.7 vCPU-minutes."]}}